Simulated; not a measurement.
{"formula": "Ca2Y3Pt2", "space_group": "C2/m", "property": "relaxed structure and formation energy", "method": {"name": "r²SCAN", "program": "our DFT code", "known_error": "On alloys and other crystals with few anions or none in our tests, it missed measured formation enthalpies by 0.05 eV per atom and volumes by 1.5% on average. Its competing phases and elements may have used any of our builds. Put on one zero, their energies agreed within 0.13 meV per atom in nine of ten, but about one magnetic run in fifty ended in another state."}, "notes": ["A learned potential took the relaxation's first steps, and DFT finished it. No distortion of lower symmetry was looked for, except any that an order of spins or orbitals brings, so the crystal may be unstable against one.", "The values with spin–orbit coupling rest on a further run, with no atom moved. All the others leave it out. In our tests on six compounds, our DFT code and VASP differed by 0.01 eV per atom on average in the coupling's effect on the formation energy.", "The hull is built from a list of measured and predicted phases of these elements, in the same method. Most of those were relaxed by a learned potential and then loosely by DFT, which in a few left the potential's cell as it was.", "In our tests the cohesive energies of 22 transition metals missed by 0.4 eV per atom on average, and a compound carries its elements' errors in proportion.", "The states at the Fermi level are averaged over about 0.1 eV.", "A label such as Y1 counts that element's sites, in the structure's order.", "The formation energy is relative to fcc Ca, hcp Y (ferromagnetic in r²SCAN, unlike the real metal; the moments lower that metal by about 40 meV per Y atom) and fcc Pt.", "Our list of phases has no other structure of this formula, so none was compared."], "structure": {"cell": {"a": 12.688, "b": 3.875, "c": 9.205, "beta": 118.94}, "sites": [["Ca", "4i", 0.3317, 0, 0.1957], ["Y", "2a", 0, 0, 0], ["Y", "4i", 0.1198, 0, 0.4361], ["Pt", "4i", 0.3356, 0, 0.7546]], "relaxed_in": "r²SCAN", "before_relaxation": {"source": "a calculated one from the Alexandria database", "space_group": "C2/m", "cell": {"a": 12.591, "b": 3.9, "c": 9.155, "beta": 118.09}, "sites": [["Ca", "4i", 0.3346, 0, 0.1946], ["Y", "2a", 0, 0, 0], ["Y", "4i", 0.1201, 0, 0.4372], ["Pt", "4i", 0.3355, 0, 0.7573]]}}, "values": {"formation_energy_eV_per_atom": -0.794, "energy_above_hull_meV_per_atom": 32, "cohesive_energy_eV_per_atom": 4.78, "band_gap_eV": 0.0, "states_at_fermi_level_per_eV_per_atom": 0.58, "unenhanced_sommerfeld_coefficient_mJ_per_K2_per_mol_of_atoms": 1.36, "density_g_per_cm3": 6.18, "volume_Å3_per_atom": 28.29, "magnetic_order": "none", "formation_energy_with_spin_orbit_eV_per_atom": -0.778, "band_gap_with_spin_orbit_eV": 0.0, "states_at_fermi_level_with_spin_orbit_per_eV_per_atom": 0.6, "dimensions_of_bonding": 3, "is_polar": false, "nearest_neighbours_Å": {"Y–Pt": 2.85, "Ca–Pt": 3.07}, "neighbours": {"Ca": "2 Pt at 3.07 Å (78° apart), 7 Y (3 at 3.69, 2 at 3.77 and 2 at 3.91 Å) and 4 Ca (2 at 3.71 and 2 at 3.87 Å)", "Y1": "4 Pt at 2.94 Å, 4 Y (2 at 3.54 and 2 at 3.87 Å) and 6 Ca (2 at 3.69 and 4 at 3.91 Å)", "Y2": "3 Pt (2 at 2.85 and 1 at 2.89 Å), 4 Y (2 at 3.51, 1 at 3.54 and 1 at 3.75 Å) and 4 Ca (2 at 3.69 and 2 at 3.77 Å)", "Pt": "5 Y (2 at 2.85, 1 at 2.89 and 2 at 2.94 Å) and 2 Ca at 3.07 Å"}, "shortest_distances_of_other_pairs_Å": {"Pt–Pt": 3.87}, "lowest_mixture_of_other_formulas": [{"formula": "Y2Pt", "space_group": "Pnma", "share_of_atoms": 0.643, "formation_energy_eV_per_atom": -0.998, "structure_is_from": "the Materials Project"}, {"formula": "Ca5Pt", "space_group": "Pnma", "share_of_atoms": 0.257, "formation_energy_eV_per_atom": -0.432, "structure_is_by_analogy": true}, {"formula": "Ca5Pt2", "space_group": "C2/c", "share_of_atoms": 0.1, "formation_energy_eV_per_atom": -0.738, "structure_is_from": "the Materials Project"}], "energy_above_that_mixture_meV_per_atom": 32}, "notes_on_the_results": {"notes": ["The relaxed crystal is itself among the listed phases, one from Alexandria.", "No lower state came from starting with parallel spins."]}, "run_times": {"relaxation_and_ground_state": ["The learned potential PET-MAD, first guess at the structure, which DFT may not use (7 atoms): 13 s on 4 vCPUs (AMD EPYC).", "Our DFT code, r²SCAN single point, 5 runs (7 atoms): from 13 s (189 k-points, light settings) to 32 s (189 k-points, spin-polarised, light settings) on 4 vCPUs (AMD EPYC), summing to 2.0 min.", "Our DFT code, r²SCAN relaxation (7 atoms, 200 k-points, 6 steps): 13 s on 16 vCPUs (AMD EPYC).", "Our DFT code, r²SCAN single point with band energies (7 atoms, 240 k-points, bands at 314 k-points): 12 s on 16 vCPUs (AMD EPYC).", "Our DFT code, r²SCAN single point with density of states (7 atoms, 108 k-points, 864-point k-mesh for the density of states): 9 s on 16 vCPUs (AMD EPYC).", "Our DFT code, r²SCAN+SOC single point with density of states (7 atoms, 108 k-points, 864-point k-mesh for the density of states): 18 s on 16 vCPUs (AMD EPYC).", "Together these used 23 vCPU-minutes."]}}